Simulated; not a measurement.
{"step": "Co(Me-amd)2* → Co(Me-amd)* + Me-amd*", "abbreviations": {"Me-amd": "N,N'-dimethylacetamidinate, C4H9N2"}, "face": "CoSi₂(110)", "about": "Part of a network of reactions for the thermal atomic layer deposition of CoSi2 on itself. The slab was cut from the crystal at rev-vdW-DF2's lattice (a = 5.349 Å), and is 7.6 Å thick, with its lowest 60% of atoms held and Co and Si outermost. In rev-vdW-DF2 its surface energy is 16% above that of the lowest face that was tried, (111), at chemical potentials midway between those of the film's equilibria with its two neighbouring solids. In rev-vdW-DF2's tests of this slab with Cl, CO and an adatom, a finer k-mesh than the energies' moved an energy of adsorption by up to 0.03 eV (1.8%), a wider cell (where the site was the same) by 0.02 eV (1.3%), and more held layers by 0.03 eV (1.8%), where the percentages are of those energies' mean size.", "method": "Plane-wave PAW DFT in our DFT code. rev-vdW-DF2 made the structures and vibrations, from starts that learned potentials proposed, and r²SCAN+rVV10, optB88-vdW and RPBE are single points on those structures. optB88-vdW is close kin to rev-vdW-DF2, so their agreement shows little, and RPBE has no dispersion, so it binds large fragments too weakly. A star marks what is adsorbed. Each fragment is alone in its cell on a clean face, where a film that grows is crowded and rough. Energies are electronic, with no zero-point energy unless they say so. The slab is Co40Si80, with its lowest 72 atoms held, in a cell of 1.62 nm² by 27.5 Å, with a dipole correction. Its k-mesh is 2×2 shifted for structures and 2×2 shifted for energies, which are extrapolated from a Gaussian smearing of 0.2 eV. Each energy had a search for lower electronic states. rev-vdW-DF2's also tested for a magnet, and the other methods have spin only where it found one. Wavenumbers are with the slab held still, so by the reduced mass the stretch of a bond to one of its atoms is too low, by up to about half where that atom is much the lighter. Reactants and products are each at their lowest found, and apart, from runs that aren't among those timed here. For a metal complex that any cycle doses, a whole silane, H2, O2, O3 and N2O, that is only among the forms in which it lands from the gas. Free molecules and solids were relaxed in rev-vdW-DF2 too, in cells and meshes of their own, and each method has one cutoff for them and the slab. Atoms count as bonded within 1.22 times the sum of their covalent radii plus 0.1 Å, and hollows of different stacking aren't told apart.", "search": "The learned potential PET-MAD began 32 scans, and refined the lowest, which it also tried at 24 other places. Another learned potential climbed from 32 copies of the lowest tops. DFT tried 2 of the lowest paths, and a lower one may exist. Moves between sites and conformers are taken to be faster than the step. One calculator jumped between all these structures, which is the likely cause of any warning on its trajectory's energy.", "known_errors": ["Against 15 barriers of small molecules on Ru, Rh, Ir and NiAl, derived from measurements (three are those of functionals that match molecular beams, one of them RPBE), the mean absolute error was 0.41 eV (46% of the mean size) in rev-vdW-DF2, 0.50 (55%) in r²SCAN+rVV10, 0.35 (39%) in optB88-vdW and 0.16 (18%) in RPBE. On average rev-vdW-DF2 put the 7 from the gas 0.56 eV (77%) too low, the 5 splittings on the surface 0.29 eV (31%) too low and the 3 recombinations 0.28 eV (22%) too high. In rev-vdW-DF2, 29 differences between them of over 0.2 eV (0.87 on average) were 58% off, and 86% had the right sign. So rev-vdW-DF2 missed our pass mark (0.2 eV and 25%, with differences under 50% off and 85% right in sign). RPBE met it. Trends between faces are barely tested. No measured case had a halogen, a precursor or a large ligand, or was on Mo or a silicide.", "In all 26 whole reactions that were checked against tabulated enthalpies (of metal halides, carbonyls and RuO₄), all four methods put the way from the gaseous precursor to the film too far uphill, by a mean 1.6 to 1.9 eV a molecule (47% to 57% of the mean size). Their spread doesn't show this error, and how it's shared among the steps is unknown.", "A random 162 steps were searched again on PET-MAD alone, about three times as hard and from another seed. In rev-vdW-DF2 its top was over 0.1 eV lower (about 14% of a typical barrier) in 24, and that much higher in 11. Only 10 of the lower ones were converged saddles that lead to the products, and those were at most 0.5 eV lower.", "As a test of the program alone, VASP made r²SCAN+rVV10 single points on the same structures for 1099 steps of smaller fragments without spin. Its barriers differed from our DFT code's by a mean 0.004 eV (0.6% of their mean size), and by at most 0.03."], "outcome": "The top is a saddle that was converged on DFT's forces, with a negative curvature along its mode. DFT relaxations from its two sides gave the structures before and after it. Those could stop at 0.05 eV/Å, so either may be a shelf and no true minimum. It's the highest point of a path of several stages, not all of which DFT followed. The reactants are still whole on both sides of this saddle, so it only changes how they're bound. A further search went on from there towards the products, and its top lies 1.07 eV lower in rev-vdW-DF2.", "top_above_the_reactants_eV": {"rev-vdW-DF2": 0.5, "r²SCAN+rVV10": 0.63, "optB88-vdW": 0.57, "RPBE": 0.63, "range": "0.13 eV, 22% of their mean size (0.13 eV without RPBE)"}, "top_above_the_free_molecule_eV": {"rev-vdW-DF2": -3.02, "r²SCAN+rVV10": -3.14, "optB88-vdW": -2.93, "RPBE": 0.12, "range": "3.26 eV, 142% of their mean size (0.21 eV without RPBE)", "signs": "differ, but only by RPBE's"}, "reaction_energy_eV": {"rev-vdW-DF2": -2.48, "r²SCAN+rVV10": -2.49, "optB88-vdW": -2.38, "RPBE": -3.14, "range": "0.76 eV, 29% of their mean size (0.11 eV without RPBE)", "signs": "agree"}, "rates": {"about": "By transition-state theory, at kT/h over the highest in free energy of the top and the two sides, with no tunnelling, diffusion or count of equivalent paths. Where two fragments meet, a constant is per site, and is to be multiplied by both coverages. The adsorbate's atoms vibrate harmonically on a rigid slab, with imaginary modes and those under 50 cm⁻¹ raised to that, which understates the entropy of what is loosely bound.", "°C": [200, 300, 400], "forward": {"rev-vdW-DF2_zero_point_change_to_the_top_eV": -0.01, "rev-vdW-DF2_prefactor_over_the_top_at_300_°C_per_s": "2.0e+12", "log10_rate_constant_per_s": {"rev-vdW-DF2": [7.1, 8.1, 8.7], "r²SCAN+rVV10": [5.7, 6.9, 7.7], "optB88-vdW": [6.4, 7.4, 8.2], "RPBE": [5.7, 6.8, 7.7], "range": [1.4, 1.3, 1.0], "range_without_RPBE": [1.4, 1.2, 1.0]}}, "backward": {"rev-vdW-DF2_zero_point_change_to_the_top_eV": -0.06, "rev-vdW-DF2_prefactor_over_the_top_at_300_°C_per_s": "3.7e+10", "log10_rate_constant_per_s": {"rev-vdW-DF2": [-20.5, -15.1, -11.3], "r²SCAN+rVV10": [-22.0, -16.3, -12.3], "optB88-vdW": [-20.2, -14.9, -11.1], "RPBE": [-29.0, -22.1, -17.3], "range": [8.8, 7.2, 6.2], "range_without_RPBE": [1.8, 1.4, 1.2]}}, "from_the_gas": {"about": "Of an ideal gas that is trapped at every collision, and then either leaves or takes this step, on 15 sites a nm².", "collisions_per_site_and_s_at_10_Pa": [5300.0, 4800.0, 4500.0], "log10_chance_per_collision": {"rev-vdW-DF2": [0.0, 0.0, 0.0], "r²SCAN+rVV10": [0.0, 0.0, 0.0], "optB88-vdW": [0.0, 0.0, 0.0], "RPBE": [-14.5, -14.1, -13.8], "range": [14.5, 14.1, 13.8], "range_without_RPBE": [0.0, 0.0, 0.0]}}}, "in_rev-vdW-DF2": {"apart": {"Co(Me-amd)2*": "Co to 1 Co and 1 Si; N to 1 Si (×2); C to 1 Co; N to 1 Co", "Co(Me-amd)*": "Co to 4 Co and 6 Si; N to 1 Si", "Me-amd*": "N to 1 Co; N to 1 Si"}, "along_the_path": {"before": {"eV_against_the_top_on_the_structures_mesh": -0.48, "parting_Co1–N6_Å": 1.95, "bonded": "Co to 1 Co and 2 Si; N to 1 Co (×2); C to 1 Si; N to 1 Si (×2)"}, "top": {"eV_against_the_top_on_the_structures_mesh": 0.0, "parting_Co1–N6_Å": 1.96, "bonded": "Co to 1 Co and 3 Si; N to 1 Co (×2); C to 1 Si; N to 1 Si (×2)"}, "after": {"eV_against_the_top_on_the_structures_mesh": -1.07, "parting_Co1–N6_Å": 1.92, "bonded": "Co to 2 Co and 3 Si; N to 1 Co (×2); C to 1 Si; N to 1 Si (×2)"}}, "at_the_top": {"bonds_to_the_slab_Å": {"Co1–Si(s)": [2.42, 2.7, 2.77], "Co1–Co(s)": [2.63], "N6–Co(s)": [2.03], "C7–Si(s)": [1.93], "N12–Si(s)": [1.85], "N21–Co(s)": [1.94], "N27–Si(s)": [1.9]}, "own_bonds_Å": {"Co1–N6": 1.96, "C2–N6": 1.47, "N6–C7": 1.5, "C7–C8": 1.52, "Co1–N12": 2.0, "C7–N12": 1.48, "N12–C13": 1.47, "C17–N21": 1.46, "Co1–C22": 2.15, "N21–C22": 1.36, "C22–C23": 1.51, "Co1–N27": 1.94, "C22–N27": 1.41, "N27–C28": 1.47}, "bader_charge_e": -1.8, "bader_charges_e": {"Co1": 0.55, "C2": 0.32, "N6": -0.97, "C7": -0.01, "C8": 0.01, "N12": -1.32, "C13": 0.31, "C17": 0.33, "N21": -1.05, "C22": 0.76, "C23": 0.02, "N27": -1.3, "C28": 0.31}, "work_function_eV": {"clean": 5.1, "with_it": 3.75}, "d_band_centre_of_the_bonded_atoms_when_clean_eV": -1.15, "largest_move_of_a_slab_atom_Å": 0.3, "wavenumbers_cm-1": "85i 76 100 110 121 131 141 152 168 183 194 196 215 234 246 253 265 272 279 291 304 317 332 337 358 367 396 423 435 492 510 515 534 583 691 758 763 808 924 989 1000 1014 1015 1067 1070 1074 1084 1087 1091 1094 1104 1108 1126 1129 1185 1251 1331 1345 1351 1377 1385 1397 1401 1411 1416 1421 1423 1426 1429 1432 1436 1442 1444 1450 1454 2885 2890 2924 2926 2929 2934 2946 2948 2990 2996 2997 3001 3005 3013 3015 3019 3053 3056", "structure_Å": "Co1 0.00 0.00 1.25; C2 2.05 -1.24 3.04; H3 1.60 -2.24 2.96; H4 1.60 -0.72 3.90; H5 3.13 -1.37 3.23; N6 1.81 -0.53 1.78; C7 2.26 0.90 1.67; C8 3.28 1.36 2.70; H9 4.19 0.75 2.62; H10 2.91 1.30 3.73; H11 3.57 2.40 2.49; N12 1.00 1.69 1.63; C13 0.65 2.46 2.83; H14 0.60 1.83 3.72; H15 1.39 3.26 2.99; H16 -0.32 2.94 2.67; C17 -2.90 2.25 2.87; H18 -3.54 1.75 3.63; H19 -2.22 2.94 3.40; H20 -3.55 2.86 2.23; N21 -2.21 1.28 2.03; C22 -1.66 0.18 2.61; C23 -1.59 0.06 4.11; H24 -1.43 1.03 4.57; H25 -2.54 -0.35 4.51; H26 -0.79 -0.62 4.42; N27 -1.55 -1.00 1.85; C28 -1.60 -2.29 2.55; H29 -0.77 -2.40 3.27; H30 -1.52 -3.10 1.82; H31 -2.56 -2.40 3.08; Co(s) -1.83 1.54 0.15; Si(s) 0.42 2.36 0.01; Si(s) -1.92 -0.76 -0.01; Si(s) 0.44 -2.36 -0.13; Co(s) 2.51 -1.49 0.14; Si(s) 2.87 0.82 -0.16"}}, "notes": ["Whatever has over nine atoms other than H is in a wider cell than the rest. Each energy is taken against its own cell's clean slab."], "doubts": ["Some of these results are doubtful; see the notes after them."], "notes_on_the_results": {"doubts": ["Each method takes the free molecule at its own lowest spin, with 1 unpaired electron in rev-vdW-DF2, but 3 in r²SCAN+rVV10. On the surface they all began from rev-vdW-DF2's spin, so one that favours another may bind it too weakly, by up to several tenths of an eV."]}, "run_times": ["a search for a fragment's poses with the learned potential PET-MAD (151 atoms): 4,709 s on 16 vCPUs (AMD EPYC).", "a search for a step's saddles with the learned potential PET-MAD, 2 runs (151 atoms): 3,540 to 6,248 s each on 16 vCPUs (AMD EPYC, Intel Xeon).", "rev-vdW-DF2 search for a saddle and its ends in our DFT code, with the learned potential PET-MAD choosing the steps, 3 runs (151 atoms): 2,910 to 8,746 s each on 16 vCPUs (Intel Xeon).", "rev-vdW-DF2 relaxation of a slab in our DFT code (120 atoms): 55 s on 16 vCPUs (AMD EPYC).", "rev-vdW-DF2 single point on a slab in our DFT code, with a search for lower electronic states, 3 runs (120 to 151 atoms): 70 to 1,113 s each on 16 vCPUs (AMD EPYC, Intel Xeon).", "r²SCAN+rVV10 single point on a slab in our DFT code, with a search for lower electronic states, 2 runs (120 to 151 atoms): 231 to 239 s each on 16 vCPUs (AMD EPYC).", "optB88-vdW single point on a slab in our DFT code, with a search for lower electronic states, 2 runs (120 to 151 atoms): 33 to 70 s each on 16 vCPUs (AMD EPYC, Intel Xeon).", "RPBE single point on a slab in our DFT code, with a search for lower electronic states, 2 runs (120 to 151 atoms): 45 to 49 s each on 16 vCPUs (AMD EPYC).", "searches for saddles and their ends with a learned potential, and not DFT (151 atoms): 37 s on one shared H100.", "rev-vdW-DF2 force constants of an adsorbate by finite differences in our DFT code, 6 runs (151 atoms): 829 to 2,655 s each on 16 vCPUs (AMD EPYC, Intel Xeon)."]}